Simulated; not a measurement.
{"subject": "CdTe with Cl on 1.56% of the Te sites (2.3×10²⁰ cm⁻³)", "series": ["Dopants on 1.56% of the Te sites of CdTe (2.3×10²⁰ cm⁻³)", "Cl on Te in CdTe"], "host": {"name": "CdTe", "space_group": "F-43m", "conventional_vectors_ang": {"a": [6.517, 0.0, 0.0], "b": [0.0, 6.517, 0.0], "c": [0.0, 0.0, 6.517]}, "about": "Its lattice was relaxed beforehand in our DFT code, with r²SCAN+rVV10.", "conduction_edge_at": "Γ", "valence_edge_at": "Γ"}, "cell": {"about": "One neutral dopant in a periodic cell with the undoped lattice, so the dopants form an ordered array, all of them substitutional, with no pairs, clusters or compensating defects. It doesn't show whether so much can be dissolved, or how much of it would be active in a real sample. In particular, one neutral dopant can't form a negative DX centre by taking another's electron.", "formula": "Cd64Te63Cl", "nearest_dopants_apart_ang": 18.4, "vectors_ang": [[0.0, 13.034, 13.034], [13.034, 0.0, 13.034], [13.034, 13.034, 0.0]]}, "structure": {"method": "r²SCAN in VASP 6.6.1 (our patched build), on a k-mesh of 3×3×3, through Γ, with our own optimiser. PBEsol first relaxed 6 starts with no symmetry in a cell of 64 atoms: the dopant on its site, with its neighbours moved out or in, with a bond broken in either of two ways, and shaken. r²SCAN then relaxed the lowest few there, each with the symmetry that it nearly had, and the best once more with no symmetry and a bond stretched. The lowest, and up to three others that might be lower at this concentration, were then relaxed in this cell. A form with less symmetry is taken only if it's lower by about 0.03 eV. In r²SCAN, a dopant whose valence differs from the replaced atom's began with a moment, and unless one is given lost it, or was lower without it. A hybrid's own relaxation, which wasn't run, might trap a carrier that this leaves free.", "site": "Te site, beside 4 Cd", "point_group": "-43m", "keeps_the_site's_symmetry": true, "dopant's_move_ang": 0.0, "bonds_ang": ["Cd 2.852", "Cd 2.852", "Cd 2.852", "Cd 2.852"], "the_replaced_atom's_bonds_ang": ["Cd 2.822", "Cd 2.822", "Cd 2.822", "Cd 2.822"], "atoms_near_the_dopant_ang": ["Cl 0.000 0.000 0.000", "Cd -1.647 1.647 1.647", "Cd 1.647 -1.647 1.647", "Cd -1.647 -1.647 -1.647", "Cd 1.647 1.647 -1.647"]}, "lattice_strain": {"method": "r²SCAN in VASP 6.6.1 (our patched build): the doped cell's stress, less the undoped cell's and corrected for the plane waves' cutoff and the forces left on its atoms, over the host's stiffness. This is the strain that would free the cell, to first order, averaged over the dopant's orientations. It includes the free carriers' own effect. The bands below are at the undoped lattice, and the gap's further change is the undoped host's under this strain, in r²SCAN.", "known_error": "Against measured lattices, for 17 dopants in Si, Ge, diamond, GaAs, GaSb and two oxides, the median error in the strain over the dopants' density was 0.25 Å³, or 9%, with every sign right, which passed our check. In those oxides, Nb's in SrTiO₃ was 1% too large, and Sn's in In₂O₃ 37% too small. It has no layered host.", "mean_linear_strain_percent": 0.043, "linear_strain_over_the_dopants'_density_ang3": 1.89, "gap's_further_change_eV": -0.004}, "bands": {"method": "Each method is a self-consistent run in VASP 6.6.1 (our patched build) on the structure above, with a Gaussian smearing of 0.08 eV and no spin–orbit coupling. Our own script unfolds its orbitals by projecting them on the host's Bloch states. A doped cell's band edge is where most of the weight of the host's edge state has gone, so the dopant's own states may lie in the gap beyond it. Where the dopant splits degenerate states, an edge or valley is the mean of those that fold onto one k-point of the cell. Changes are from the same cell with no dopant, and an edge's own shift is against the mean potential at the cores of the host's atoms beyond the dopant's neighbours. A share on an atom is that of the weight within all the atoms' spheres. Carriers count as free where over half of their orbital (or 35%, if that gives a whole number of them) lies on the host's few states nearest the edge, or nearly all on its nearest dozen, and the edge itself holds some. Two filled orbitals that share one such state evenly count as one. The plane waves reach 330 eV, with the PAW files Cd_GW, Cl_GW and Te_GW. The undoped host's Fermi surface for that many carriers comes from fine k-meshes of its primitive cell, in the same method, at 0 K, and gives the rigid bands' values. The unfolded band's shift and slope at 2 pairs of k-points then give the values with the dopant, and those with the same carriers in a uniform background in its place. Those points lie away from the array's Bragg planes, on HSE06's surface for the nearest of 0.5, 1, 2 or 3 carriers in the cell. An ordered array also slows an orbital just by mixing in the host's states that it folds nearby, as a random alloy wouldn't. So the slope is divided by that which the same mixture of up to 14 of the nearest would have in the rigid bands. The Fermi level and the edges keep the array's repulsion between those states, except among nearly level ones, whose mean is taken. The optical mass is ne²/ε₀ωp², with ωp unscreened, so a measured plasma edge lies lower by about √ε∞. It has no enhancement by phonons. None of these functionals has the carriers' dynamical screening, which narrows a real doped crystal's gap, and only the hybrid has part of their exchange. The absorption edge is the lowest vertical transition that the carriers don't block, whether or not it's allowed, with no excitons or band tails. The band that holds no carriers is taken to shift as its edge does. The array folds host states near the conduction edge onto each other, and the dopant's self-consistent potential mixes them. The scattering potential is the root-mean-square matrix element between those that first become nearly level, about 0.82 eV from the edge and 0.42 Å⁻¹ apart, times the cell's volume. Where a second band is nearly level at the same wavevector, the mean includes the element with it too, which may be zero by symmetry. In the Born approximation the rate of scattering between them goes as its square. It isn't a mobility, and says nothing of scattering between other states. It's left out where the dopant mixes them strongly with further levels.", "known_error": "The masses missed our check against measured plasma energies: for 10 pairs of host and dopant, HSE06's median error was 32%, and the meta-GGAs' 19 to 34%. In HSE06, Mo in In₂O₃ got no mass, and counts as a miss. P in Ge was within 1%, Sn in In₂O₃ about 10% too light, C in GaAs 45% too heavy, and Nb in SrTiO₃ 65% too light. Two labs' masses for Al in ZnO themselves differ by a factor of 1.8. The rise of the absorption edge, or of the Fermi level over the valence edge, missed our check: for 10 donors in oxides and GaN, HSE06's was always above the measured one, by a median of 0.24 eV, or 82%, and the meta-GGAs' by 0.23 to 0.29 eV. It had the right order in 39 of the 41 pairs of one lab's samples that differ by over 0.05 eV. The gap's narrowing by carriers missed our check: for Si in β-Ga₂O₃ and Zn in GaAs, HSE06 gave only about 12% of that inferred from measurements, and the meta-GGAs about 5%. In our tests on F in ZnO and Al in Si, a cutoff of 620 eV with finer grids moved the meta-GGAs' change of gap, Fermi level and mass by at most 1%. For Al in 54 atoms of Si, a finer k-mesh moved HSE06's by 3%, 1% and under 1%. The array's shape matters. For 147 dopants in two shapes of cell, scaled to one concentration, r²SCAN's change of gap differed by a median of 0.012 eV (28% of it), and for one in ten by over 0.04 eV, or more than its own size. Between two shapes of cell, for 120 donors and acceptors in r²SCAN, the dopant's effect on the Fermi level differed by a median of 0.006 eV (2% of its depth), and for one in ten by over 0.04 eV (9%). Its effect on the mass differed by under 4% of the mass for nine in ten.", "r²SCAN, a meta-GGA": {"k_mesh": "3×3×3, through Γ", "spin": "It was run without spin.", "outcome": "Each dopant gives 1 free electron to the host's conduction band, or 2.3×10²⁰ cm⁻³.", "undoped_gap_eV": 1.208, "gap_change_eV": -0.057, "conduction_edge": {"shift_eV": -0.084, "weight_kept_percent": 95, "on_the_dopant_percent": 0.8}, "valence_edge": {"shift_eV": -0.026, "weight_kept_percent": 96, "on_the_dopant_percent": 0.1}, "free_electrons": {"with_the_dopant": {"fermi_level_above_the_conduction_edge_eV": 0.726, "fermi_level_above_the_valence_edge_eV": 1.876, "absorption_edge's_rise_eV": 0.723, "optical_mass_in_electron_masses": 0.29, "unscreened_plasma_energy_eV": 1.04}, "undoped_in_a_uniform_background": {"gap_change_eV": -0.005, "fermi_level_above_the_conduction_edge_eV": 0.779, "absorption_edge's_rise_eV": 0.828, "optical_mass_in_electron_masses": 0.273, "unscreened_plasma_energy_eV": 1.07}, "undoped_with_rigid_bands": {"fermi_level_above_the_conduction_edge_eV": 0.777, "absorption_edge's_rise_eV": 0.832, "optical_mass_in_electron_masses": 0.274, "unscreened_plasma_energy_eV": 1.07, "states_at_the_fermi_level_per_eV_cm3": 7.1e+20}, "rigid_bands'_change_with_spin_orbit_coupling": {"fermi_level's_depth_eV": 0.012, "optical_mass_percent": 1}}, "band_at_the_fermi_surface": {"slope_over_the_undoped_band's": 0.94, "at_each_pair_of_k_points": [0.94, 0.94], "with_only_the_seven_nearest_put_down_to_the_array": 0.92, "with_the_array's_own_slowing": 0.87, "weight_kept_percent": 78, "on_the_dopant_percent": 2.1, "mostly_in_its_shell": "s", "on_the_replaced_atom_when_undoped_percent": 0.9}, "scattering_potential_for_electrons_eV_ang3": 260.0}, "TASK, a meta-GGA made for band gaps": {"k_mesh": "3×3×3, through Γ", "spin": "It was run without spin.", "outcome": "Each dopant gives 1 free electron to the host's conduction band, or 2.3×10²⁰ cm⁻³.", "undoped_gap_eV": 1.981, "gap_change_eV": -0.06, "conduction_edge": {"shift_eV": -0.086, "weight_kept_percent": 96, "on_the_dopant_percent": 0.7}, "valence_edge": {"shift_eV": -0.026, "weight_kept_percent": 96, "on_the_dopant_percent": 0.1}, "free_electrons": {"with_the_dopant": {"fermi_level_above_the_conduction_edge_eV": 0.624, "fermi_level_above_the_valence_edge_eV": 2.545, "absorption_edge's_rise_eV": 0.621, "optical_mass_in_electron_masses": 0.308, "unscreened_plasma_energy_eV": 1.01}, "undoped_in_a_uniform_background": {"gap_change_eV": -0.016, "fermi_level_above_the_conduction_edge_eV": 0.665, "absorption_edge's_rise_eV": 0.705, "optical_mass_in_electron_masses": 0.295, "unscreened_plasma_energy_eV": 1.03}, "undoped_with_rigid_bands": {"fermi_level_above_the_conduction_edge_eV": 0.662, "absorption_edge's_rise_eV": 0.718, "optical_mass_in_electron_masses": 0.296, "unscreened_plasma_energy_eV": 1.02, "states_at_the_fermi_level_per_eV_cm3": 7.6e+20}}, "band_at_the_fermi_surface": {"slope_over_the_undoped_band's": 0.96, "at_each_pair_of_k_points": [0.97, 0.96], "with_only_the_seven_nearest_put_down_to_the_array": 0.94, "with_the_array's_own_slowing": 0.91, "weight_kept_percent": 84, "on_the_dopant_percent": 1.5, "mostly_in_its_shell": "s", "on_the_replaced_atom_when_undoped_percent": 0.8}, "scattering_potential_for_electrons_eV_ang3": 230.0}, "LAK, a meta-GGA made for gaps and bonding": {"k_mesh": "3×3×3, through Γ", "spin": "It was run without spin.", "outcome": "Each dopant gives 1 free electron to the host's conduction band, or 2.3×10²⁰ cm⁻³.", "undoped_gap_eV": 1.41, "gap_change_eV": -0.069, "conduction_edge": {"shift_eV": -0.095, "weight_kept_percent": 94, "on_the_dopant_percent": 1.0}, "valence_edge": {"shift_eV": -0.026, "weight_kept_percent": 96, "on_the_dopant_percent": 0.1}, "free_electrons": {"with_the_dopant": {"fermi_level_above_the_conduction_edge_eV": 0.68, "fermi_level_above_the_valence_edge_eV": 2.02, "absorption_edge's_rise_eV": 0.665, "optical_mass_in_electron_masses": 0.298, "unscreened_plasma_energy_eV": 1.02}, "undoped_in_a_uniform_background": {"gap_change_eV": -0.002, "fermi_level_above_the_conduction_edge_eV": 0.747, "absorption_edge's_rise_eV": 0.8, "optical_mass_in_electron_masses": 0.275, "unscreened_plasma_energy_eV": 1.06}, "undoped_with_rigid_bands": {"fermi_level_above_the_conduction_edge_eV": 0.747, "absorption_edge's_rise_eV": 0.801, "optical_mass_in_electron_masses": 0.275, "unscreened_plasma_energy_eV": 1.06, "states_at_the_fermi_level_per_eV_cm3": 7.1e+20}}, "band_at_the_fermi_surface": {"slope_over_the_undoped_band's": 0.92, "at_each_pair_of_k_points": [0.92, 0.92], "with_only_the_seven_nearest_put_down_to_the_array": 0.89, "with_the_array's_own_slowing": 0.82, "weight_kept_percent": 70, "on_the_dopant_percent": 2.5, "mostly_in_its_shell": "s", "on_the_replaced_atom_when_undoped_percent": 0.9}}, "no_result": {"HSE06": "It wasn't run in this cell."}, "agreement": "The methods agree on the number of free carriers. At the undoped lattice the gap narrows in r²SCAN, TASK and LAK. Against the rigid bands', the optical mass changes by no more than 8% in r²SCAN and TASK, and rises in LAK. That difference may be due to the correction for the array, rather than to the functionals."}, "run_times": ["PBEsol relaxation of a doped cell in VASP, 6 runs (64 atoms): 467 to 1,263 s each on 8 vCPUs (AMD EPYC).", "r²SCAN relaxation of a doped cell in VASP, 3 runs (64 to 128 atoms): 706 to 5,531 s each on 32 vCPUs (AMD EPYC).", "r²SCAN bands of the doped cell in VASP (128 atoms): 2,609 s on 32 vCPUs (AMD EPYC).", "r²SCAN bands of the undoped cell in VASP (128 atoms): 3,912 s on 32 vCPUs (AMD EPYC).", "r²SCAN bands of the undoped cell with carriers in a uniform background in VASP (128 atoms): 4,687 s on 32 vCPUs (AMD EPYC).", "TASK bands of the doped cell in VASP (128 atoms): 3,468 s on 32 vCPUs (Intel Xeon).", "TASK bands of the undoped cell in VASP (128 atoms): 3,342 s on 32 vCPUs (AMD EPYC).", "TASK bands of the undoped cell with carriers in a uniform background in VASP (128 atoms): 3,345 s on 32 vCPUs (AMD EPYC).", "LAK bands of the doped cell in VASP (128 atoms): 4,248 s on 32 vCPUs (Intel Xeon).", "LAK bands of the undoped cell in VASP (128 atoms): 12,432 s on 32 vCPUs (AMD EPYC).", "LAK bands of the undoped cell with carriers in a uniform background in VASP (128 atoms): 4,295 s on 32 vCPUs (AMD EPYC).", "r²SCAN stress of the doped cell in VASP (128 atoms): 3,501 s on 32 vCPUs (Intel Xeon).", "r²SCAN stress of the undoped cell in VASP (128 atoms): 3,482 s on 32 vCPUs (AMD EPYC)."]}